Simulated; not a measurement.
{"formula": "Y3O3Se", "space_group": "R-3", "property": "large polarons", "method": {"name": "r²SCAN, by Fröhlich's model and Feynman's solution of it, from the band masses, the Born charges and the vibrations at Γ", "program": "dft", "known_error": "In our tests on six simple semiconductors and halides, the electrons' coupling lay within 20% of the value that follows from measurements in five (listed by Devreese, arXiv:cond-mat/0004497) and was half of it in CuCl (whose measured phonon we took from memory), and holes, edges of d or f bands and compounds of Pb, Bi or Po weren't tested."}, "notes": ["Spin–orbit coupling is left out. Where an edge is made of the levels of Se, other than s levels, it can change that carrier's mass severalfold, and the other values change with the mass.", "Masses are in electron masses, at the polar phonons' energy from each band edge, and α is the Fröhlich coupling. The model leaves out short-range forces, which can trap a carrier whatever its α.", "Here k is in the reciprocal vectors of the cell that is given."], "caution": "Some of these results are doubtful; see the notes after them.", "values": {"electron_frohlich_coupling": 1.03, "electron_polaron_binding_meV": 56, "electron_polaron_mass_m_e": 0.73, "hole_frohlich_coupling": 2.65, "hole_polaron_binding_meV": 151, "hole_polaron_mass_m_e": 7.7, "mean_longitudinal_polar_phonon_meV": 54}, "structure": {"cell": {"a": 6.583, "c": 20.246}, "sites": [["Y", "18f", -0.0001, 0.3304, 0.4038], ["O", "18f", 0.0001, 0.3325, 0.6241], ["Se", "6c", 0, 0, 0.1667]], "relaxed_in": "r²SCAN", "starting_structure": "a calculated one from the Alexandria database"}, "ground_state": {"method": "r²SCAN", "program": "dft", "energy_above_hull_meV_per_atom": 34, "magnetic_order": "none"}, "notes_on_the_results": {"notes": ["ε∞ is 6.69 and ε₀ is 14.9, and 1/ε∞ − 1/ε₀, as a mean over directions, is 0.0824. The longitudinal polar modes that screen most lie between 25 and 67 meV.", "Electrons, at the zone-boundary point k = (0, 0, 1.5): the conductivity mass is 0.60, and α uses ⟨√m⟩² = 0.59. Summed over the polar modes, α is 1.03, and with a mean phonon of 54 meV the length √(ħ/2mω) is 10.9 Å. The polaron is bound by 56.4 meV, and its mass is 0.73. Another valley at a point near k = (0, 0, 0.49), 0.07 eV further from the gap, is left out.", "Holes, at the zone-boundary point k = (0.5, 0, 0.5): the conductivity mass is 3.1, and α uses ⟨√m⟩² = 3.9. Summed over the polar modes, α is 2.65, and with a mean phonon of 55 meV the length √(ħ/2mω) is 4.3 Å. The polaron is bound by 151 meV, and its mass is 7.7. With the band's anisotropy, the coupling adds to the polaron's mass, to first order, as α = 4.12 would in a round band. By direction and band, the masses run from about 1.0 to 23 or more, so one mass stands for them only roughly. So heavy a carrier, with so short a length, may really be a small polaron, which this model doesn't describe. Many carriers would lie further from the edge than the band was followed, so the conductivity mass and the polaron's mass are rough. The band is no ellipsoid, and by a rough estimate its warping could change the polaron's mass by a tenth to a fifth.", "Each band within 0.12 eV of an edge is calculated out to 0.4 Å⁻¹ from it, and interpolated smoothly between the calculated directions. The conductivity mass is from the carriers' mean squared speed in those bands, by Boltzmann's weights. Their kT is set to two fifths of the phonons' energy, so that a parabolic band's current would be carried at that energy.", "For the coupling and the range of masses, a band is taken as a parabola in each direction, which understates α and the polaron's mass where it flattens further out. Where it doesn't reach the phonons' energy, the parabola is fitted where it comes nearest to that, and is rough. In the coupling, a split-off band counts by its Boltzmann factor at 300 K, or is left out if it's over 0.04 eV away and flat in some direction. A polaron's mass is the conductivity mass times the factor that Feynman's whole solution gives for the ellipsoid that best fits its band.", "With so narrow a calculated gap, ε∞ and a light band's mass can be far off, and the polarons' values with them.", "The remaining notes are on the crystal's structure and ground state.", "At its size, the gap in r²SCAN is typically 20 to 40% too narrow, by our tests, and can be under half the real one."]}, "run_times": {"this_property": ["r²SCAN DFPT Γ-point phonons, permittivity and Born charges with their ground state (14 atoms, 100 k-points, further k-points of its own for the field's response): 45 s on 16 vCPUs (AMD EPYC).", "r²SCAN single point with band energies, 2 runs (14 atoms, 100 k-points): 9 s (bands at 77 k-points) and 16 s (bands at 189 k-points) on 16 vCPUs (AMD EPYC).", "r²SCAN single point with band energies, 3 runs (14 atoms, 100 k-points, bands at 7 k-points): 6 to 9 s each on 4 vCPUs (AMD EPYC), summing to 22 s.", "r²SCAN single point with band energies (14 atoms, 100 k-points, bands at 190 k-points): 34 s on 4 vCPUs (Intel Xeon).", "Together these used 22 vCPU-minutes."]}}